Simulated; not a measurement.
{"formula": "V3Pd", "space_group": "Pm-3n", "property": "Raman spectrum", "method": {"name": "harmonic modes at Γ, from force constants by displacements in r²SCAN", "program": "The DFT code, with our own scripts for the modes and their symmetries", "known_error": "In our tests on 8 metals, half of 23 measured Raman lines were met within 2.1%, but three were 13 to 15% off."}, "notes": ["The lines' areas aren't calculated.", "The magnetic order has less symmetry than the atoms, and the modes are averaged over its domains, so any splitting that it causes is left out.", "Scattering by magnons is left out.", "The k-points can move a metal's low modes far: in our tests a denser mesh raised one by half in one metal, and made a large imaginary one real in another.", "The remaining notes are on the crystal's structure and ground state.", "r²SCAN can give a metal moments that are too large, or that the real one lacks, and can choose the wrong order."], "caution": "Some of these results are doubtful; see the notes after them.", "structure": {"cell": {"a": 4.799}, "sites": [["V", "6c", 0.25, 0, 0.5], ["Pd", "2a", 0, 0, 0]], "relaxed_in": "r²SCAN", "starting_structure": "a measured one from the Crystallography Open Database"}, "values": {"lines_allowed_by_symmetry": 2, "strongest_line_cm-1": null, "strongest_line_percent_of_area": null, "strongest_line_efficiency_1e-9_per_cm_per_sr": null, "total_efficiency_1e-9_per_cm_per_sr": null, "lines": [{"frequency_cm-1": 259, "symmetry": "T2g", "kinetic_energy_and_motion": "V 100%"}, {"frequency_cm-1": 275, "symmetry": "Eg", "kinetic_energy_and_motion": "V 100%"}], "optical_modes_by_where_symmetry_allows_them": {"Raman": "Eg + T2g", "infrared": "2T1u", "neither Raman nor infrared": "A2g + T1g + 2T2u"}}, "ground_state": {"method": "r²SCAN", "program": "dft", "energy_above_hull_meV_per_atom": 4, "magnetic_order": "antiferromagnetic"}, "notes_on_the_results": {"notes": ["In r²SCAN the crystal has no gap, so any laser would be in resonance.", "Its harmonic spectrum, by frozen waves, isn't settled, since shifts of the atoms by about 0.003 Å changed the energy or the moments by more than harmonic forces allow. So its stability isn't known, and the same may have spoilt the numbers here.", "The remaining notes are on the crystal's structure and ground state.", "Learned potentials relaxed some other structures of this formula and put them higher, and DFT didn't calculate them, so one may still be lower."]}, "run_times": {"this_property": ["r²SCAN finite-difference Γ-point phonons with their ground state (8 atoms, 864 k-points, spin-polarised): 48 min on 16 vCPUs (AMD EPYC)."]}}